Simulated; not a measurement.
{"material": "amorphous Al₀.₈Ti₀.₂O₁.₆ on monolayer MoSe₂", "family": "amorphous insulators on monolayer channels", "design": {"channel": "MoSe2", "host": "Al", "guest": "Ti", "share": 0.2, "nitrogen": 0}, "what": "one periodic stack of amorphous Al₀.₈Ti₀.₂O₁.₆ and monolayer MoSe₂, with two interfaces", "formula": "Al44Mo12Ti11H8O92Se24", "method": "A stack is periodic, with one perfect trigonal prismatic sheet of 12 formula units between the two faces of a film of the insulator. The film was melted and quenched alone by the learned potential PET-MAD, with every mass set to 25 u, and four hydrogens on each face, which extra anions balance (two H₂O in an oxide). Restraints kept it within 21 Å, the anions apart, and each hydrogen on an anion near its face. That potential, with D3's dispersion, laid the sheet on the film and set the stack's height. Then r²SCAN+rVV10 relaxed its atoms for up to about eight steps at Γ, and r²SCAN at one other k-point lined up the sheet and the film's middle by the potentials at their atoms. The insulator's edges are medians over 6 cells of the glass alone, which PET-MAD quenched and r²SCAN relaxed. They are from PBE0 with 1/ε∞ of exact exchange, in one snapshot of PET-MAD's zero-point and 300 K vibrations. The sheet is cut from the 2H crystal, as r²SCAN+rVV10 relaxes that. Its edges are the free sheet's in HSE06, each moved as spin–orbit coupling moves r²SCAN's. The code is our DFT code, but for the crystal, the spin–orbit shifts and the glass's ε∞, which are VASP's.", "check_against_measurements": {"summary": "This method failed its check, against 20 barriers for holes by photoemission on MoS₂ and WS₂ of one or more layers. A change of insulator was 1.31 eV off (root mean square), where 0.5 was allowed and predicting no change gives 1.28. The values were 1.0 eV off, and the worst, one each of TiO₂ and ZnO, 2.5 eV. Three changes of channel on silica were 0.95 eV off, against 0.57. Six conduction edges by internal photoemission were from 0.4 eV too low to 1.4 eV too high. These figures are from before hydrogen was tethered to the anions in the melt. The channel's gap, which the barrier for electrons subtracts, is unchecked, as are the density, the permittivity and the bonds.", "properties": {}}, "caveats": ["The barriers rest on the dipoles of the film's faces, which the potential and the assumed amount of hydrogen set, and the standard errors leave that out. The potential feels no long-range field, and nothing keeps a film unpolarised. So a stack's barriers are for the film's middle, between faces whose own can differ by 2 eV. An insulator that is grown on a sheet may meet it quite differently, and its screening of the sheet's gap isn't included.", "A stack has a gap if r²SCAN gives it over 0.3 eV at its one k-point. The others are averaged in, and the mean is unsound if they are the majority.", "By our own rule, a cell is partly crystallised if its cations' strongest Bragg peak is over half a perfect crystal's. Glassy ones have 0.15 to 0.4 of it, and some lie between.", "The hybrid's gaps of these glasses can miss those of real films by about 2 eV either way. Silica's is 9.9 eV against a measured 8.9 (Afanas'ev and Stesmans, 2000).", "The quick quench leaves defects in some films, such as molecules of water, or silicon with under four anions."], "this_stack": {"electron_barrier_ev": 1.444, "hole_barrier_ev": 3.069, "r2scan_gap_at_one_k_point_ev": 1.479}, "mean_of_all_stacks": {"electron_barrier_ev": 1.258, "hole_barrier_ev": 3.256, "percent_with_a_gap": 100.0}, "partly_crystallised": false, "strongest_bragg_peak_of_the_cations": 0.229, "closest_pair_across_without_hydrogen": {"atoms": "Se–O", "angstrom": 3.06}, "hydrogens_on_no_anion": 0, "oxygens_with_two_or_more_hydrogens": 0, "quench_ps": 13.8, "structure_from_learned_potential": {"lattice_angstrom": [[11.46, 0.0, 0.0], [-5.73, 9.924, 0.0], [0.0, 0.0, 25.795]], "sites_fractional": [["Mo", 0.1684, 0.664, 0.0579], ["Se", 0.8344, 0.3305, 0.9953], ["Se", 0.8357, 0.3313, 0.1229], ["Mo", 0.3351, 0.9976, 0.0575], ["Se", 0.0013, 0.662, 0.993], ["Se", 0.0024, 0.6657, 0.1216], ["Mo", 0.1689, 0.1649, 0.0564], ["Se", 0.8337, 0.8293, 0.9925], ["Se", 0.837, 0.8327, 0.1204], ["Mo", 0.3354, 0.4977, 0.0583], ["Se", 0.0014, 0.1653, 0.9929], ["Se", 0.0008, 0.1618, 0.1204], ["Mo", 0.5018, 0.8308, 0.0581], ["Se", 0.1686, 0.4974, 0.9942], ["Se", 0.1681, 0.4974, 0.1225], ["Mo", 0.5016, 0.3311, 0.0579], ["Se", 0.1696, 0.9977, 0.9923], ["Se", 0.167, 0.9982, 0.1199], ["Mo", 0.668, 0.6636, 0.0576], ["Se", 0.3373, 0.3333, 0.9933], ["Se", 0.3332, 0.3292, 0.1218], ["Mo", 0.8338, 0.997, 0.0565], ["Se", 0.5016, 0.6641, 0.9939], ["Se", 0.5018, 0.6645, 0.1221], ["Mo", 0.668, 0.1638, 0.0587], ["Se", 0.3356, 0.8306, 0.994], ["Se", 0.3344, 0.8315, 0.1221], ["Mo", 0.8354, 0.4978, 0.0581], ["Se", 0.5029, 0.165, 0.9939], ["Se", 0.4999, 0.1637, 0.1223], ["Mo", 0.002, 0.8303, 0.0563], ["Se", 0.669, 0.4974, 0.9937], ["Se", 0.6679, 0.4968, 0.1218], ["Mo", 0.0019, 0.331, 0.0584], ["Se", 0.6664, 0.9978, 0.9936], ["Se", 0.6693, 0.9974, 0.1221], ["O", 0.1969, 0.8714, 0.7772], ["Al", 0.9843, 0.1219, 0.6541], ["Al", 0.7509, 0.2414, 0.4911], ["Al", 0.734, 0.0627, 0.8447], ["Al", 0.2683, 0.5504, 0.5148], ["Al", 0.5384, 0.5491, 0.5432], ["Ti", 0.3277, 0.7888, 0.6387], ["Al", 0.6531, 0.1126, 0.379], ["O", 0.8362, 0.2581, 0.7038], ["Al", 0.0855, 0.4477, 0.6434], ["O", 0.795, 0.6619, 0.4224], ["O", 0.7692, 0.043, 0.3685], ["Ti", 0.1594, 0.1509, 0.3696], ["Al", 0.0261, 0.8319, 0.79], ["O", 0.4843, 0.6449, 0.6717], ["O", 0.2841, 0.4931, 0.4542], ["O", 0.965, 0.8235, 0.5881], ["Ti", 0.9414, 0.4802, 0.5394], ["O", 0.4634, 0.2408, 0.805], ["O", 0.2786, 0.8615, 0.4173], ["O", 0.2248, 0.9698, 0.2278], ["O", 0.6064, 0.1304, 0.443], ["O", 0.881, 0.5157, 0.3571], ["O", 0.9102, 0.7777, 0.74], ["Al", 0.6633, 0.5392, 0.2734], ["Al", 0.1705, 0.7503, 0.8312], ["Al", 0.2393, 0.3265, 0.7134], ["O", 0.9201, 0.3687, 0.797], ["O", 0.8357, 0.2937, 0.5547], ["O", 0.0196, 0.7394, 0.8449], ["O", 0.5931, 0.7814, 0.2992], ["Al", 0.8121, 0.4982, 0.6443], ["O", 0.1498, 0.0008, 0.5343], ["O", 0.1733, 0.0317, 0.4233], ["O", 0.8566, 0.0021, 0.6043], ["O", 0.709, 0.4167, 0.2729], ["O", 0.3293, 0.8146, 0.8637], ["Ti", 0.4617, 0.6129, 0.3238], ["O", 0.4097, 0.9686, 0.6755], ["O", 0.9455, 0.4642, 0.6276], ["Al", 0.1888, 0.925, 0.3772], ["Al", 0.7978, 0.994, 0.4852], ["Al", 0.4834, 0.1463, 0.4782], ["O", 0.6084, 0.9074, 0.8617], ["O", 0.2906, 0.319, 0.3824], ["O", 0.6968, 0.8436, 0.4518], ["Al", 0.9148, 0.4193, 0.7352], ["O", 0.0261, 0.8083, 0.356], ["O", 0.8212, 0.0507, 0.7918], ["O", 0.4307, 0.2422, 0.4468], ["O", 0.3243, 0.6551, 0.3593], ["O", 0.0513, 0.3796, 0.3852], ["Al", 0.1132, 0.8414, 0.5569], ["O", 0.674, 0.1776, 0.8308], ["O", 0.0745, 0.7172, 0.5107], ["O", 0.4381, 0.7089, 0.7784], ["O", 0.068, 0.2229, 0.7199], ["Al", 0.8367, 0.8985, 0.7524], ["Al", 0.9397, 0.451, 0.4072], ["O", 0.8673, 0.4172, 0.4717], ["O", 0.3312, 0.24, 0.7076], ["O", 0.8413, 0.1591, 0.463], ["O", 0.6707, 0.0988, 0.6306], ["O", 0.3294, 0.7275, 0.4981], ["Al", 0.3713, 0.5402, 0.6271], ["O", 0.2761, 0.3672, 0.6443], ["Ti", 0.4724, 0.8851, 0.5262], ["O", 0.2742, 0.7417, 0.7104], ["O", 0.7097, 0.6763, 0.2246], ["Al", 0.5692, 0.3071, 0.5816], ["O", 0.7883, 0.9786, 0.2666], ["O", 0.0874, 0.4778, 0.7121], ["O", 0.6887, 0.6986, 0.549], ["Ti", 0.3612, 0.3533, 0.4503], ["O", 0.2539, 0.8665, 0.3212], ["O", 0.8303, 0.5457, 0.5714], ["O", 0.0568, 0.2178, 0.2311], ["O", 0.4983, 0.5036, 0.2848], ["Ti", 0.7954, 0.343, 0.3084], ["O", 0.3923, 0.5594, 0.5585], ["O", 0.5765, 0.4932, 0.7366], ["O", 0.1177, 0.1031, 0.625], ["O", 0.17, 0.6089, 0.8068], ["O", 0.5166, 0.4223, 0.5837], ["Al", 0.5411, 0.1497, 0.7902], ["Al", 0.4731, 0.841, 0.8215], ["O", 0.9901, 0.2706, 0.6286], ["Ti", 0.2479, 0.5926, 0.7519], ["O", 0.9515, 0.3747, 0.2804], ["O", 0.2299, 0.2521, 0.4938], ["Al", 0.8242, 0.2673, 0.627], ["Al", 0.8245, 0.3271, 0.8517], ["O", 0.4656, 0.9691, 0.7822], ["Al", 0.4873, 0.3139, 0.7441], ["O", 0.5595, 0.2088, 0.7232], ["Al", 0.968, 0.0714, 0.2662], ["Al", 0.8038, 0.683, 0.5868], ["O", 0.0272, 0.7018, 0.2523], ["O", 0.2192, 0.8176, 0.6015], ["O", 0.8063, 0.2822, 0.3821], ["Al", 0.662, 0.9675, 0.3115], ["O", 0.4293, 0.1782, 0.6192], ["O", 0.686, 0.7412, 0.7472], ["Al", 0.6885, 0.9732, 0.5987], ["O", 0.8353, 0.5103, 0.7154], ["Al", 0.0777, 0.3296, 0.2809], ["O", 0.8635, 0.0144, 0.7018], ["O", 0.6751, 0.1505, 0.3069], ["Al", 0.3339, 0.9049, 0.7362], ["O", 0.5221, 0.9422, 0.3559], ["O", 0.0268, 0.1245, 0.4227], ["Al", 0.0004, 0.9901, 0.5731], ["Ti", 0.9256, 0.1888, 0.3944], ["O", 0.1064, 0.495, 0.5391], ["O", 0.7701, 0.6774, 0.3145], ["O", 0.6056, 0.2503, 0.5243], ["O", 0.9478, 0.0113, 0.5104], ["Ti", 0.6528, 0.6722, 0.4393], ["Ti", 0.1094, 0.8687, 0.2794], ["Al", 0.2078, 0.5228, 0.4014], ["O", 0.028, 0.1772, 0.3264], ["Al", 0.8723, 0.665, 0.3632], ["Al", 0.1908, 0.7354, 0.4644], ["O", 0.6664, 0.9784, 0.5297], ["O", 0.5251, 0.5127, 0.4772], ["Al", 0.3508, 0.8239, 0.3604], ["O", 0.4088, 0.9916, 0.5152], ["Al", 0.7748, 0.8106, 0.2741], ["O", 0.8516, 0.1989, 0.8863], ["Al", 0.2991, 0.2157, 0.637], ["O", 0.1085, 0.5924, 0.4256], ["O", 0.1988, 0.0529, 0.3262], ["O", 0.4908, 0.8533, 0.5966], ["O", 0.7613, 0.6234, 0.6514], ["O", 0.986, 0.9618, 0.7985], ["Al", 0.7553, 0.6268, 0.7211], ["Al", 0.1128, 0.0789, 0.4792], ["Al", 0.5114, 0.6208, 0.7371], ["O", 0.5372, 0.6123, 0.3833], ["O", 0.2514, 0.4548, 0.2892], ["O", 0.2454, 0.5905, 0.6291], ["O", 0.6852, 0.3222, 0.6324], ["Al", 0.5434, 0.1393, 0.6602], ["O", 0.817, 0.4438, 0.8902], ["O", 0.3226, 0.4744, 0.7485], ["O", 0.9619, 0.9134, 0.2666], ["Al", 0.8956, 0.1645, 0.7397], ["H", 0.6463, 0.6677, 0.1981], ["H", 0.2999, 0.4169, 0.2715], ["H", 0.2951, 0.0577, 0.2384], ["H", 0.0114, 0.6146, 0.2632], ["H", 0.0121, 0.0357, 0.8218], ["H", 0.9222, 0.2083, 0.9091], ["H", 0.8624, 0.537, 0.8796], ["H", 0.3456, 0.8287, 0.9007]]}, "structure_after_r2scan": {"lattice_angstrom": [[11.46, 0.0, 0.0], [-5.73, 9.924, 0.0], [0.0, 0.0, 25.795]], "sites_fractional": [["Mo", 0.1191, 0.6594, 0.0567], ["Se", 0.785, 0.3253, 0.9927], ["Se", 0.7866, 0.3274, 0.1219], ["Mo", 0.2858, 0.9936, 0.0572], ["Se", 0.9529, 0.6593, 0.9918], ["Se", 0.9531, 0.6604, 0.1211], ["Mo", 0.1205, 0.16, 0.0572], ["Se", 0.786, 0.8264, 0.9916], ["Se", 0.7875, 0.8288, 0.1197], ["Mo", 0.286, 0.493, 0.0572], ["Se", 0.9545, 0.1606, 0.9939], ["Se", 0.9514, 0.1588, 0.121], ["Mo", 0.4535, 0.8269, 0.0568], ["Se", 0.1195, 0.493, 0.9924], ["Se", 0.119, 0.4932, 0.1217], ["Mo", 0.4525, 0.3264, 0.0569], ["Se", 0.1207, 0.9941, 0.9922], ["Se", 0.1182, 0.9927, 0.1214], ["Mo", 0.6196, 0.6596, 0.0563], ["Se", 0.2865, 0.3271, 0.9926], ["Se", 0.2861, 0.3263, 0.1218], ["Mo", 0.7848, 0.9932, 0.0561], ["Se", 0.4523, 0.6595, 0.9924], ["Se", 0.4537, 0.6602, 0.1213], ["Mo", 0.6194, 0.16, 0.0576], ["Se", 0.2865, 0.8272, 0.9929], ["Se", 0.286, 0.8262, 0.1213], ["Mo", 0.7867, 0.4931, 0.0566], ["Se", 0.4531, 0.1599, 0.9928], ["Se", 0.4519, 0.1599, 0.1218], ["Mo", 0.9536, 0.8267, 0.0561], ["Se", 0.6195, 0.4924, 0.9921], ["Se", 0.6195, 0.4923, 0.1207], ["Mo", 0.9525, 0.3272, 0.0572], ["Se", 0.6188, 0.9946, 0.9924], ["Se", 0.6197, 0.9929, 0.1217], ["O", 0.2045, 0.8719, 0.7765], ["Al", 0.9946, 0.1272, 0.6554], ["Al", 0.7622, 0.2434, 0.4918], ["Al", 0.7398, 0.0578, 0.8447], ["Al", 0.2771, 0.5512, 0.5191], ["Al", 0.5533, 0.5563, 0.5439], ["Ti", 0.3419, 0.7953, 0.6397], ["Al", 0.6632, 0.1138, 0.3794], ["O", 0.8475, 0.2569, 0.6984], ["Al", 0.1045, 0.4537, 0.6298], ["O", 0.8058, 0.6631, 0.4227], ["O", 0.7787, 0.0431, 0.3695], ["Ti", 0.169, 0.1519, 0.3707], ["Al", 0.0349, 0.8365, 0.7896], ["O", 0.5004, 0.65, 0.6745], ["O", 0.2914, 0.4936, 0.458], ["O", 0.9762, 0.8254, 0.5905], ["Ti", 0.9502, 0.486, 0.5416], ["O", 0.4763, 0.2435, 0.8066], ["O", 0.2872, 0.8605, 0.4181], ["O", 0.2303, 0.9706, 0.2273], ["O", 0.6177, 0.1338, 0.4432], ["O", 0.8925, 0.5165, 0.3584], ["O", 0.9201, 0.7821, 0.7396], ["Al", 0.6728, 0.5397, 0.2739], ["Al", 0.1709, 0.7413, 0.8277], ["Al", 0.2481, 0.3305, 0.7131], ["O", 0.9436, 0.3284, 0.7854], ["O", 0.8463, 0.2982, 0.5546], ["O", 0.023, 0.7355, 0.8424], ["O", 0.602, 0.7812, 0.3005], ["Al", 0.823, 0.4975, 0.6469], ["O", 0.1588, 0.9991, 0.5346], ["O", 0.184, 0.0323, 0.424], ["O", 0.8671, 0.0031, 0.6048], ["O", 0.7192, 0.4178, 0.2745], ["O", 0.3252, 0.7958, 0.862], ["Ti", 0.4686, 0.6114, 0.323], ["O", 0.4243, 0.9745, 0.6767], ["O", 0.9565, 0.4677, 0.626], ["Al", 0.1991, 0.9259, 0.3775], ["Al", 0.8068, 0.9926, 0.4861], ["Al", 0.4949, 0.1491, 0.4788], ["O", 0.6091, 0.9096, 0.8647], ["O", 0.299, 0.3213, 0.3843], ["O", 0.7038, 0.8418, 0.4525], ["Al", 0.9394, 0.4173, 0.7291], ["O", 0.0364, 0.8091, 0.3564], ["O", 0.8173, 0.0387, 0.79], ["O", 0.4432, 0.2468, 0.4477], ["O", 0.3336, 0.6548, 0.3609], ["O", 0.0623, 0.3799, 0.3879], ["Al", 0.122, 0.8411, 0.5587], ["O", 0.6972, 0.1862, 0.8284], ["O", 0.0835, 0.7125, 0.5136], ["O", 0.4433, 0.7089, 0.7793], ["O", 0.0779, 0.2244, 0.7192], ["Al", 0.8428, 0.9048, 0.7537], ["Al", 0.9512, 0.4522, 0.4085], ["O", 0.88, 0.4195, 0.4732], ["O", 0.342, 0.2446, 0.7084], ["O", 0.8512, 0.1589, 0.4642], ["O", 0.6797, 0.1002, 0.6286], ["O", 0.3364, 0.727, 0.5008], ["Al", 0.3906, 0.5475, 0.6289], ["O", 0.2897, 0.373, 0.6441], ["Ti", 0.4829, 0.886, 0.5272], ["O", 0.2876, 0.7485, 0.711], ["O", 0.7241, 0.6774, 0.2261], ["Al", 0.5799, 0.3096, 0.5823], ["O", 0.798, 0.9783, 0.2681], ["O", 0.1081, 0.479, 0.7035], ["O", 0.6991, 0.7065, 0.5547], ["Ti", 0.3712, 0.3556, 0.4519], ["O", 0.2647, 0.8682, 0.3217], ["O", 0.8391, 0.5488, 0.5718], ["O", 0.0654, 0.2156, 0.2312], ["O", 0.507, 0.5036, 0.2841], ["Ti", 0.8061, 0.344, 0.3091], ["O", 0.4069, 0.5639, 0.5599], ["O", 0.5895, 0.4954, 0.7392], ["O", 0.1285, 0.1065, 0.6256], ["O", 0.1603, 0.5985, 0.7995], ["O", 0.531, 0.4272, 0.5832], ["Al", 0.5565, 0.155, 0.7913], ["Al", 0.4775, 0.8395, 0.8228], ["O", 0.0032, 0.2723, 0.6245], ["Ti", 0.2558, 0.5925, 0.7479], ["O", 0.9631, 0.3759, 0.2819], ["O", 0.239, 0.2512, 0.4943], ["Al", 0.8366, 0.2665, 0.6262], ["Al", 0.8642, 0.3229, 0.8439], ["O", 0.4748, 0.973, 0.7846], ["Al", 0.4972, 0.3158, 0.7456], ["O", 0.5713, 0.2125, 0.7242], ["Al", 0.9778, 0.0708, 0.2669], ["Al", 0.8138, 0.6864, 0.5907], ["O", 0.037, 0.7006, 0.2542], ["O", 0.2308, 0.8217, 0.6025], ["O", 0.818, 0.2832, 0.3829], ["Al", 0.6714, 0.9676, 0.3123], ["O", 0.4403, 0.182, 0.62], ["O", 0.6955, 0.743, 0.7506], ["Al", 0.6993, 0.9727, 0.5996], ["O", 0.855, 0.5091, 0.7172], ["Al", 0.0879, 0.3292, 0.2802], ["O", 0.8733, 0.0189, 0.7022], ["O", 0.6864, 0.1525, 0.3078], ["Al", 0.3461, 0.9114, 0.7371], ["O", 0.5315, 0.9435, 0.3563], ["O", 0.0355, 0.1225, 0.4231], ["Al", 0.0101, 0.9919, 0.5745], ["Ti", 0.9349, 0.1894, 0.3954], ["O", 0.1195, 0.4914, 0.5509], ["O", 0.7773, 0.6767, 0.316], ["O", 0.6162, 0.2515, 0.5251], ["O", 0.957, 0.0095, 0.511], ["Ti", 0.6611, 0.6719, 0.4372], ["Ti", 0.1188, 0.8689, 0.2798], ["Al", 0.219, 0.5233, 0.4039], ["O", 0.038, 0.1792, 0.327], ["Al", 0.8827, 0.6653, 0.3635], ["Al", 0.201, 0.7368, 0.4661], ["O", 0.6763, 0.9788, 0.5303], ["O", 0.5387, 0.519, 0.478], ["Al", 0.3602, 0.8237, 0.3609], ["O", 0.4197, 0.9924, 0.5148], ["Al", 0.7844, 0.8107, 0.2753], ["O", 0.8789, 0.1927, 0.8799], ["Al", 0.3093, 0.2182, 0.638], ["O", 0.1191, 0.5922, 0.4283], ["O", 0.2078, 0.054, 0.3271], ["O", 0.5026, 0.8549, 0.5974], ["O", 0.7723, 0.6213, 0.6544], ["O", 0.9936, 0.9644, 0.8], ["Al", 0.7658, 0.6308, 0.7239], ["Al", 0.1218, 0.0773, 0.4799], ["Al", 0.5217, 0.6228, 0.7401], ["O", 0.542, 0.6062, 0.3827], ["O", 0.2612, 0.4558, 0.2887], ["O", 0.2695, 0.6041, 0.6296], ["O", 0.6957, 0.3241, 0.6327], ["Al", 0.558, 0.1443, 0.6608], ["O", 0.8922, 0.4622, 0.8762], ["O", 0.3342, 0.4768, 0.749], ["O", 0.971, 0.9128, 0.2686], ["Al", 0.9071, 0.173, 0.7431], ["H", 0.6727, 0.6695, 0.1954], ["H", 0.3115, 0.4198, 0.2709], ["H", 0.3077, 0.0569, 0.2352], ["H", 0.0225, 0.6129, 0.2638], ["H", 0.0198, 0.0352, 0.8249], ["H", 0.9194, 0.1948, 0.9133], ["H", 0.9217, 0.5529, 0.8639], ["H", 0.3401, 0.8272, 0.8976]]}, "definitions": "The barrier for holes is the channel's valence edge less the insulator's, and that for electrons is the insulator's conduction edge less the channel's. By our own rule, the glass's valence edge passes over one filled level for every 20 anions, which in oxides usually puts it 0.2 to 0.7 eV under the highest, and with nitrogen can put it further. Its conduction edge passes over up to as many empty levels that are spread over fewer than ten atoms.", "run_times": ["r²SCAN and HSE06 on the channel in our DFT code, 2 runs (3 to 12 atoms): 10 to 58 s each on 16 vCPUs (AMD EPYC).", "melt, quench and vibrations of the glass with PET-MAD, 6 runs (117 atoms): 1,139 to 1,204 s each on 4 vCPUs (Intel Xeon).", "r²SCAN relaxation of the glass in our DFT code, 6 runs (117 atoms): 172 to 680 s each on 16 vCPUs (AMD EPYC, Intel Xeon).", "levels of the glass in our DFT code, once with HSE06 and twice with dielectric-dependent PBE0, 6 runs (117 atoms): 210 to 465 s each on 16 vCPUs (AMD EPYC).", "melt and quench of the film with PET-MAD, 16 runs (155 atoms): 1,010 to 2,825 s each on 4 vCPUs (AMD EPYC, Intel Xeon).", "relaxation of the sheet on the film with PET-MAD and D3, 16 runs (191 atoms): 685 to 983 s each on 4 vCPUs (AMD EPYC).", "r²SCAN+rVV10 relaxation of the stack in our DFT code, 16 runs (191 atoms): 87 to 249 s each on 16 vCPUs (AMD EPYC, Intel Xeon)."]}